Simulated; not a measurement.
{"formula": "CsRb3Cr2O8", "space_group": "P-3m1", "property": "Bader charges", "method": {"name": "r²SCAN, with Bader's analysis of the density", "program": "our DFT code", "known_error": "In our tests on over 100 crystals, our DFT code's and VASP's mean charges of an element differed by 0.01 e in the median, and by about 0.3 e at most, in perchlorates, where our DFT code's match a calculation with all the electrons."}, "notes": ["Sites are numbered by element in the order of the structure's list, and are given only where an element's atoms differ by 0.05 e or more.", "A Bader charge is not an oxidation state: in a salt it's usually smaller, and in an alloy it also counts how the atoms share the space.", "Our own script averages the atoms' charges, and gives any maximum of the density on a bond between two like atoms of a non-metal or metalloid to those atoms.", "The remaining notes are on the crystal's structure and ground state.", "In a chromate or an alkali metal's vanadate, the gap in r²SCAN can be too wide, as four were by 15 to 23% in our tests."], "values": {"mean_charges_e": {"Cs": 0.89, "Rb": 0.89, "Cr": 2.17, "O": -0.99}, "charges_of_unlike_sites_e": {"O1": -0.94, "O2": -1.01}, "mean_basin_volumes_Å3": {"Cs": 35.7, "Rb": 27.1, "Cr": 7.3, "O": 18.8}}, "structure": {"cell": {"a": 6.09, "c": 9.133}, "sites": [["Cs", "1a", 0, 0, 0], ["Rb", "1b", 0, 0, 0.5], ["Rb", "2d", "1/3", "2/3", 0.227], ["Cr", "2d", "1/3", "2/3", 0.6972], ["O", "2d", "1/3", "2/3", 0.5192], ["O", "6i", 0.1862, 0.8138, 0.7579]], "relaxed_in": "r²SCAN", "starting_structure": "a calculated one from the Alexandria database"}, "ground_state": {"method": "r²SCAN", "program": "our DFT code", "energy_above_hull_meV_per_atom": 54, "magnetic_order": "none"}, "notes_on_the_results": {"notes": ["The basins leave out 4% of the cell, where the density is under 0.001 electrons per bohr³."]}, "run_times": {"this_property": ["Our DFT code, r²SCAN single point with Bader charges (14 atoms, 144 k-points): 23 s on 4 vCPUs (Intel Xeon)."]}}